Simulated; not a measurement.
{"formula": "BaY2S3", "space_group": "P-3m1", "property": "relaxed structure and formation energy", "method": {"name": "r²SCAN", "program": "dft", "known_error": "On compounds other than oxides and halides in our tests, it missed measured formation enthalpies by 0.06 eV per atom and volumes by 1.6% on average. Its competing phases and elements may have used any of our builds. Put on one zero, their energies agreed within 0.13 meV per atom in nine of ten, but about one magnetic run in fifty ended in another state."}, "notes": ["A learned potential took the relaxation's first steps, and DFT finished it. No distortion of lower symmetry was looked for, except any that an order of spins or orbitals brings, so the crystal may be unstable against one.", "The hull is built from a list of measured and predicted phases of these elements, in the same method. Most of those were relaxed by a learned potential and then loosely by DFT, which in a few left the potential's cell as it was.", "In our tests the cohesive energies of 22 transition metals missed by 0.4 eV per atom on average, and a compound carries its elements' errors in proportion.", "The states at the Fermi level are averaged over about 0.1 eV.", "A label such as S1 counts that element's sites, in the structure's order.", "The formation energy is relative to bcc Ba, hcp Y (ferromagnetic in r²SCAN, unlike the real metal; the moments lower that metal by about 40 meV per Y atom) and orthorhombic S₈.", "Our list of phases has no other structure of this formula, so none was compared."], "values": {"formation_energy_eV_per_atom": -2.299, "energy_above_hull_meV_per_atom": 19, "cohesive_energy_eV_per_atom": 5.49, "band_gap_eV": 0.0, "states_at_fermi_level_per_eV_per_atom": 0.35, "unenhanced_sommerfeld_coefficient_mJ_per_K2_per_mol_of_atoms": 0.83, "density_g_per_cm3": 4.7, "volume_Å3_per_atom": 24.2, "magnetic_order": "none", "dimensions_of_bonding": 3, "is_polar": false, "nearest_neighbours_Å": {"Y–S": 2.78, "Ba–S": 3.13}, "neighbours": {"Ba": "6 S at 3.13 Å [BaS₆ octahedron, angles 80 to 100°]", "Y": "6 S (3 at 2.78 and 3 at 2.80 Å) [YS₆ octahedron]", "S1": "6 Y at 2.80 Å", "S2": "3 Y at 2.78 Å and 3 Ba at 3.13 Å"}, "shortest_distances_of_other_pairs_Å": {"Y–Y": 3.87}, "lowest_mixture_of_other_formulas": [{"formula": "YS", "space_group": "Fm-3m", "share_of_atoms": 0.667, "formation_energy_eV_per_atom": -2.264, "structure_is_from": "the Materials Project"}, {"formula": "BaS", "space_group": "Fm-3m", "share_of_atoms": 0.333, "formation_energy_eV_per_atom": -2.428, "structure_is_from": "the Materials Project"}], "energy_above_that_mixture_meV_per_atom": 19}, "structure": {"cell": {"a": 4.032, "c": 10.316}, "sites": [["Ba", "1a", 0, 0, 0], ["Y", "2d", "1/3", "2/3", 0.35], ["S", "1b", 0, 0, 0.5], ["S", "2d", "1/3", "2/3", 0.7978]], "relaxed_in": "r²SCAN", "before_relaxation": {"source": "a calculated one from the Open Quantum Materials Database", "space_group": "P-3m1", "cell": {"a": 4.049, "c": 10.313}, "sites": [["Ba", "1a", 0, 0, 0], ["Y", "2d", "1/3", "2/3", 0.3502], ["S", "1b", 0, 0, 0.5], ["S", "2d", "1/3", "2/3", 0.7973]]}}, "notes_on_the_results": {"notes": ["Through its 6 S, Ba shares edges with 6 Ba and 6 Y, and corners with 6 Y. Through its 6 S, Y shares edges with 3 Ba and 9 Y, and corners with 3 Ba and 3 Y (Y–S–Y 180°).", "The relaxed crystal is itself among the listed phases, one from OQMD.", "No lower state came from starting with parallel or opposed spins."]}, "run_times": {"relaxation_and_ground_state": ["The learned potential PET-MAD, first guess at the structure, which DFT may not use (6 atoms): 13 s on 4 vCPUs (AMD EPYC).", "r²SCAN single point, 10 runs: from 5 s (6 atoms, 243 k-points, light settings) to 14 s (12 atoms, 144 k-points, spin-polarised, light settings) on 4 vCPUs (AMD EPYC), summing to 88 s.", "r²SCAN single point, 2 runs (12 atoms, 144 k-points, spin-polarised, light settings): 5 to 9 s each on 16 vCPUs (AMD EPYC).", "r²SCAN relaxation (6 atoms, 243 k-points, 5 steps): 13 s on 4 vCPUs (AMD EPYC).", "r²SCAN relaxation (6 atoms, 576 k-points, 4 steps): 8 s on 16 vCPUs (AMD EPYC).", "r²SCAN single point with band energies (6 atoms, 400 k-points, bands at 206 k-points): 12 s on 4 vCPUs (AMD EPYC).", "Together these used 14 vCPU-minutes."]}}